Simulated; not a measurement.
{"material": "amorphous La₅₇Hf₄₃ oxide", "nominal_atomic_percent": {"Hf": 15.84, "La": 20.99, "O": 63.17}, "how_its_cells_were_made": "The learned potential PET-MAD-S 1.6 cooled 6 melts of about 101 atoms (starting temperature 4400 to 4500 K) at 97 to 98 K/ps, with its pressure corrected to DFT's, to 45% of their starting temperature, and then to 300 K in a few ps. VASP, in r²SCAN+rVV10 without spin, then relaxed each glass's atoms and volume at 0 K. Springs kept the hot anions from pairing. So fast a quench leaves more disorder than a real glass has, and the composition may really crystallise or unmix.", "cell": "Number 5 of 6. One cell's values scatter about the glass's.", "atoms_in_the_cell": {"Hf": 16, "La": 22, "O": 65}, "structure": {"method": "A learned potential's quench, last relaxed in r²SCAN+rVV10 by our DFT code.", "cubic_cell_side_angstrom": 11.613, "positions_angstrom": {"Hf": [[8.98, 3.94, 3.42], [10.74, 1.65, 5.14], [1.15, 2.39, 10.3], [9.4, 10.08, 11.21], [5.37, 8.57, 3.92], [7.31, 9.79, 8.83], [9.64, 3.53, 10.98], [3.73, 4.72, 0.28], [11.44, 5.88, 5.29], [5.59, 4.64, 3.62], [9.83, 6.41, 0.38], [9.3, 0.82, 9.05], [6.63, 10.32, 1.29], [6.71, 2.53, 1.48], [1.2, 8.53, 7.4], [5.36, 0.52, 3.86]], "La": [[0.68, 8.38, 10.75], [7.98, 6.74, 5.46], [6.59, 4.09, 9.84], [10.37, 0.86, 1.78], [3.03, 6.27, 5.54], [4.44, 8.47, 11.06], [2.19, 7.4, 2.16], [2.36, 11.31, 0.9], [1.36, 0.35, 7.91], [0.4, 4.43, 1.87], [10.27, 8.81, 2.84], [7.67, 2.88, 6.67], [1.77, 5.29, 8.75], [1.95, 10.79, 4.22], [3.81, 2.79, 7.0], [6.67, 6.5, 1.15], [5.05, 0.88, 9.98], [9.47, 6.44, 8.74], [5.54, 6.8, 8.05], [8.25, 10.86, 5.31], [2.65, 2.42, 3.55], [4.42, 10.1, 6.96]], "O": [[10.98, 2.87, 3.36], [9.72, 4.51, 1.31], [5.31, 5.99, 10.73], [2.51, 9.12, 0.42], [7.8, 2.83, 11.46], [5.13, 3.15, 11.58], [9.93, 8.01, 10.7], [6.3, 6.71, 3.64], [4.6, 5.51, 1.98], [9.54, 3.28, 5.34], [0.6, 7.67, 5.64], [5.52, 7.85, 5.89], [5.29, 2.69, 3.05], [8.92, 8.69, 4.68], [3.95, 1.34, 5.15], [8.92, 2.91, 9.11], [8.71, 10.39, 1.55], [10.26, 0.03, 4.12], [9.56, 0.95, 6.83], [7.3, 4.39, 4.76], [11.31, 1.31, 9.27], [3.51, 7.96, 3.92], [7.78, 7.94, 8.14], [2.97, 7.75, 7.61], [2.42, 0.98, 10.61], [3.62, 0.4, 2.7], [0.96, 9.25, 2.94], [6.57, 10.28, 3.44], [9.34, 10.32, 9.1], [11.23, 10.12, 0.44], [1.81, 2.81, 8.41], [7.24, 0.31, 9.2], [5.53, 8.59, 1.7], [11.58, 6.88, 1.24], [10.87, 5.07, 10.41], [2.21, 4.03, 10.71], [7.35, 9.51, 11.05], [1.01, 1.33, 5.61], [8.45, 2.17, 2.53], [5.34, 9.11, 9.0], [6.83, 1.13, 5.11], [6.78, 10.34, 7.0], [1.3, 5.69, 3.74], [4.09, 4.32, 4.91], [0.29, 7.19, 8.64], [4.92, 10.73, 11.61], [2.73, 6.53, 11.5], [9.94, 5.72, 3.84], [1.94, 10.18, 6.43], [1.19, 4.98, 6.45], [8.73, 7.44, 1.61], [3.88, 5.14, 7.72], [4.43, 10.35, 4.68], [11.3, 2.61, 0.16], [2.6, 3.77, 1.69], [7.26, 5.21, 7.74], [9.92, 6.12, 6.57], [1.09, 9.82, 8.96], [3.75, 0.43, 8.12], [6.27, 0.61, 1.77], [9.42, 0.5, 11.07], [8.33, 5.49, 10.84], [1.03, 0.79, 2.47], [5.69, 2.63, 8.27], [7.17, 4.44, 2.2]]}}, "density": {"method": "The volume that VASP's r²SCAN+rVV10 gave after the learned potential's quench.", "known_error": "It was 4% from the measured density (root mean square) in 45 oxide glasses and dense films.", "g_per_cm3": 7.37}, "thermal_conductivity": {"method": "Calculated by the harmonic theory of Allen and Feldman, in r²SCAN+rVV10 without spin, by our plane-wave PAW DFT code. That relaxed the cell's atoms again at its volume, to 0.003 eV/Å, and found its force constants by perturbation theory, at 500 eV and Γ. They were interpolated to 4×4×4 wavevectors, with the long-ranged forces of the Born charges. A mode's diffusivity sums its couplings to the others by the heat flux, and we gave that sum's delta function a Gaussian's standard deviation of 0.86 meV, which is four spacings of the lower half of the modes. The modes have Bose–Einstein statistics, and the structure is frozen at every temperature. Anharmonicity, the long free paths of sound waves, any electrons' heat and a film's interfaces are left out.", "known_error": "It usually reads low, and it failed its check on films. For about 55 bulk oxide glasses at room temperature, it gave a median 0.8 of the measured value, and 0.65 to 1.1 for eight in ten. About a quarter of those were measured as diffusivities, which we multiplied by our own heat capacities. For 19 oxide and nitride films the median was 0.8 too, but that range was 0.5 to 1.6, and it predicted the changes between one laboratory's films no better than assuming none. In–Zn and In–Ga–Zn oxides read 0.45 to 0.75, and no oxide of Hf or Zr could be checked. Other temperatures are nearly unchecked, and the cold values can be much lower still, as Si₃N₄'s was at 100 K.", "cautions": ["Some of these results are doubtful; see the notes after them."], "at_300_k_w_per_m_k": 0.767, "along_x_y_and_z_at_300_k_w_per_m_k": [0.79, 0.758, 0.754], "by_temperature_w_per_m_k": {"100 K": 0.433, "150 K": 0.569, "200 K": 0.663, "250 K": 0.725, "300 K": 0.767, "400 K": 0.818, "500 K": 0.844, "600 K": 0.86}, "notes_on_the_results": {"cautions": ["In this cell, some interpolated modes away from Γ are imaginary, and are left out."]}}, "dielectric_response": {"method": "Perturbation theory in r²SCAN+rVV10 by our DFT code, on a shifted 2×2×2 mesh, with the ions' part from the harmonic modes at Γ. One soft mode can dominate that part in a cell.", "known_error": "These weren't themselves checked against measurements. In 356 oxide cells both constants were a median 2% above those of a method in VASP, whose static constant erred by about 25% against measured oxides. That one was 1.6 to 1.8 times too high for five of nine films with much La or Zr, and only 0.4 to 0.6 of the four highest measured constants, those of Nb₂O₅, SrTa₂O₆, LaLuO₃ and a bismuth borate.", "electronic_dielectric_constant": 4.25, "static_dielectric_constant": 24.8, "mean_born_charges_e": {"Hf": 4.79, "La": 4.17, "O": -2.59}}, "run_times": ["r²SCAN+rVV10 relaxation, perturbation theory with a field and Allen–Feldman sums in our DFT code (103 atoms): 1,201 s on 16 vCPUs (AMD EPYC)."]}